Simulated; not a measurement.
{"formula": "CsCd4P3", "space_group": "P4/mmm", "property": "relaxed structure and formation energy", "method": {"name": "r²SCAN+rVV10", "program": "dft"}, "notes": ["A learned potential took the relaxation's first steps, and DFT finished it. No distortion of lower symmetry was looked for, except any that an order of spins or orbitals brings, so the crystal may be unstable against one.", "The hull is built from a list of measured and predicted phases of these elements, in the same method. Most of those were relaxed by a learned potential and then loosely by DFT, which in a few left the potential's cell as it was.", "A label such as P1 counts that element's sites, in the structure's order.", "The formation energy is relative to bcc Cs, hcp Cd and black P (measured enthalpies usually start from red P or else from white P, which lies higher)."], "caution": "Some of these results are doubtful; see the notes after them.", "structure": {"cell": {"a": 4.41, "c": 10.55}, "sites": [["Cs", "1a", 0, 0, 0], ["Cd", "4i", 0, 0.5, 0.3379], ["P", "1b", 0, 0, 0.5], ["P", "2h", 0.5, 0.5, 0.205]], "relaxed_in": "r²SCAN+rVV10", "before_relaxation": {"source": "a calculated one, made by putting other elements into a structure from the Materials Project or the Crystallography Open Database and relaxing it with the learned potential PET-OMat", "space_group": "P4/mmm", "cell": {"a": 4.489, "c": 10.738}, "sites": [["Cs", "1a", 0, 0, 0], ["Cd", "4i", 0, 0.5, 0.3413], ["P", "1b", 0, 0, 0.5], ["P", "2h", 0.5, 0.5, 0.2116]]}}, "values": {"formation_energy_eV_per_atom": -0.291, "energy_above_hull_meV_per_atom": 4, "cohesive_energy_eV_per_atom": 2.38, "band_gap_eV": 0.79, "gap_is_direct": true, "least_direct_gap_eV": 0.79, "density_g_per_cm3": 5.47, "volume_Å3_per_atom": 25.65, "magnetic_order": "none", "dimensions_of_bonding": 3, "is_polar": false, "nearest_neighbours_Å": {"Cd–P": 2.61, "Cs–P": 3.8}, "neighbours": {"Cs": "8 P at 3.80 Å [CsP₈ cube]", "Cd": "4 P (2 at 2.61 and 2 at 2.79 Å) and 4 Cd at 3.12 Å [CdP₄ tetrahedron, angles 104 to 115°]", "P1": "8 Cd at 2.79 Å", "P2": "4 Cd at 2.61 Å and 4 Cs at 3.80 Å"}, "lowest_mixture_of_other_formulas": [{"formula": "Cs2Cd5P4", "space_group": "Cmcm", "share_of_atoms": 0.688, "formation_energy_eV_per_atom": -0.373, "structure_is_by_analogy": true}, {"formula": "Cd3P2", "space_group": "P4_2/nmc", "share_of_atoms": 0.312, "formation_energy_eV_per_atom": -0.123, "structure_is_from": "the Materials Project"}], "energy_above_that_mixture_meV_per_atom": 4}, "notes_on_the_results": {"notes": ["Through its 4 P, Cd shares edges with 5 Cd, and corners with 10 Cd (Cd–P–Cd 104 to 180°). That count leaves out Cs.", "Another structure of this formula, one built by analogy with a form of KCd₄P₃, in space group R-3m, lies 1 meV per atom above the crystal, which counts as a tie, and has nearly the same volume.", "The relaxed crystal is itself among the listed phases, one built by analogy with a form of CsCd₄As₃.", "No moments survive from a start with parallel spins.", "The band gap is direct, at Γ.", "At its size, the gap in r²SCAN+rVV10 is typically 20 to 40% too narrow, by our tests, and can be under half the real one."], "on_the_method": {"known_error": "On compounds with a large volume per atom in our tests, it missed measured formation enthalpies by 0.06 eV per atom and volumes by 1.7% on average. Its competing phases and elements may have used any of our builds. Put on one zero, their energies agreed within 0.13 meV per atom in nine of ten, but about one magnetic run in fifty ended in another state."}}, "run_times": {"relaxation_and_ground_state": ["The learned potential PET-MAD, first guess at the structure, which DFT may not use (8 atoms): 13 s on 4 vCPUs (AMD EPYC).", "r²SCAN+rVV10 single point, 3 runs (8 atoms): from 7 s (256 k-points) to 20 s (196 k-points) on 4 vCPUs (Intel Xeon), summing to 38 s.", "r²SCAN+rVV10 relaxation (8 atoms, 100 k-points, 5 steps): 15 s on 4 vCPUs (Intel Xeon 6975P-C).", "r²SCAN+rVV10 single point with band energies, 2 runs (8 atoms, 100 k-points): 8 s (bands at 4 k-points) and 16 s (bands at 72 k-points) on 4 vCPUs (Intel Xeon).", "Together these used 6.0 vCPU-minutes."]}}